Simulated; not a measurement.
{"formula": "ScRu3Al2", "space_group": "Cmmm", "property": "magnetic ground state among collinear orders", "method": {"name": "r²SCAN", "program": "dft", "known_error": "On metals with no moment on V to Ni or in an f shell in our tests, it told rightly whether a magnet has a net moment or is an antiferromagnet in 4 of 7, gave moments to 7 of 18 that have no magnetic order, and made weak magnets' moments several times too large. Its competing phases and elements may have used one too. Put on one zero, their energies agreed within 0.13 meV per atom in nine of ten, but about one magnetic run in fifty ended in another state."}, "notes": ["The moments are spins alone, and a site's is that within a sphere whose radius is about 0.4 of its atom's shortest bond.", "A label such as Ru1 counts that element's sites, in the structure's order."], "caution": "Some of these results are doubtful; see the notes after them.", "structure": {"cell": {"a": 4.302, "b": 12.923, "c": 3.088}, "sites": [["Sc", "2a", 0, 0, 0], ["Ru", "2c", 0.5, 0, 0.5], ["Ru", "4j", 0, 0.1775, 0.5], ["Al", "4i", 0, 0.3367, 0]], "relaxed_in": "r²SCAN", "starting_structure": "a calculated one from the Alexandria database"}, "values": {"magnetic_order": "ferromagnetic", "kind_of_order_is_decided_in_this_method": false, "net_moment_μB_per_formula_unit": 0.46, "magnetisation_T": 0.063, "site_moments_μB": {"Ru1": 0.06, "Ru2": 0.2}, "spin_polarisation_at_fermi_level_percent": -12, "list_of_orders": [{"order": "parallel spins", "energy_meV_per_magnetic_atom": 0}, {"order": "no moments", "energy_meV_per_magnetic_atom": 0.9}]}, "ground_state": {"method": "r²SCAN", "program": "dft", "energy_above_hull_meV_per_atom": 9}, "notes_on_the_results": {"notes": ["By their coarse meshes of k-points, the list's energies can be several meV off.", "The polarisation is averaged over about 0.1 eV, and is negative since it favours the minority spin.", "The magnetic order is undecided, since the lowest states are too close to rank with confidence. One of them has no moments, and the values are for another. DFT often gives a metal weak moments that the real one lacks, so this one's may not be real.", "No state is clearly lower than this one, of those found from 13 collinear starts. The list's distances and energies, per magnetic atom, are from rougher runs with fewer k-points, on the structure relaxed from parallel spins. With the two compared states relaxed and with the full k-points, the best other state lies 1.4 meV per magnetic atom higher. One rougher run, whose opposed spins are slight within the atomic spheres, ended 0.4 meV per magnetic atom above parallel spins, and isn't counted among the other states. The atoms that count as magnetic here are 2/3 of the Ru."]}}